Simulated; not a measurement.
{"formula": "Li3Ce3TiS8", "space_group": "R-3m", "property": "band gap", "method": {"name": "HSE06, without phonons or spin–orbit coupling", "program": "dft", "known_error": "We have no test on such magnets, and in our tests on 44 magnetic insulators of 3d metals HSE06 missed the measured gap by 0.7 eV on average."}, "notes": ["The remaining notes are on the crystal's structure and ground state.", "r²SCAN leaves the 4f electron of trivalent Ce at the Fermi level, which can make an insulator a metal. A partly filled 4f shell has several states in r²SCAN, and a calculation can end in one that is up to 0.1 eV per atom above the lowest.", "r²SCAN can give a metal moments that are too large, or that the real one lacks, and can choose the wrong order."], "caution": "The crystal's structure or ground state is in some doubt; see the notes after the results.", "values": {"band_gap_eV": 2.05, "gap_type": "direct", "valence_top_at": "Γ", "conduction_bottom_at": "Γ", "least_direct_gap_eV": 2.05}, "structure": {"cell": {"a": 7.997, "c": 18.3}, "sites": [["Li", "9d", 0.5, 0, 0.5], ["Ce", "9e", 0.5, 0, 0], ["Ti", "3a", 0, 0, 0], ["S", "6c", 0, 0, 0.2463], ["S", "18h", 0.147, 0.853, 0.0786]], "relaxed_in": "r²SCAN", "starting_structure": "a calculated one from the Alexandria database"}, "ground_state": {"method": "r²SCAN", "program": "dft", "energy_above_hull_meV_per_atom": 61, "band_gap_eV": 0.0, "magnetic_order": "ferromagnetic", "kind_of_order_is_decided_in_this_method": false}, "notes_on_the_results": {"notes": ["Both edges belong to the majority spin.", "The structure was relaxed as a metal's, since r²SCAN leaves it no gap.", "The remaining notes are on the crystal's structure and ground state.", "The magnetic order is undecided, since the states that were compared may fill their orbitals differently."]}, "run_times": {"this_property": ["HSE06 single point with band energies (15 atoms, 48 k-points, bands at 4 k-points, spin-polarised): 14 min on 16 vCPUs (Intel Xeon)."]}}